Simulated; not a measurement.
{"formula": "Mg4Rh2PdAg", "space_group": "R-3m", "property": "Bader charges", "method": {"name": "r²SCAN, with Bader's analysis of the density", "program": "our DFT code", "known_error": "In our tests on over 100 crystals, our DFT code's and VASP's mean charges of an element differed by 0.01 e in the median, and by about 0.3 e at most, in perchlorates, where our DFT code's match a calculation with all the electrons."}, "notes": ["A Bader charge is not an oxidation state: in a salt it's usually smaller, and in an alloy it also counts how the atoms share the space.", "Our own script averages the atoms' charges, and gives any maximum of the density on a bond between two like atoms of a non-metal or metalloid to those atoms.", "Electrons between the atoms, as in an electride, count as an atom's unless the density has a maximum there."], "values": {"mean_charges_e": {"Mg": 1.58, "Rh": -1.77, "Pd": -1.59, "Ag": -1.18}, "mean_basin_volumes_Å3": {"Mg": 5.4, "Rh": 26.7, "Pd": 25.1, "Ag": 24.0}}, "structure": {"cell": {"a": 4.445, "c": 21.763}, "sites": [["Mg", "6c", 0, 0, 0.1225], ["Mg", "6c", 0, 0, 0.3725], ["Rh", "6c", 0, 0, 0.2486], ["Pd", "3a", 0, 0, 0], ["Ag", "3b", 0, 0, 0.5]], "relaxed_in": "r²SCAN", "starting_structure": "a calculated one from the Alexandria database"}, "ground_state": {"method": "r²SCAN", "program": "our DFT code", "energy_above_hull_meV_per_atom": 9, "magnetic_order": "none"}, "run_times": {"this_property": ["Our DFT code, r²SCAN single point with Bader charges (8 atoms, 864 k-points): 16 s on 4 vCPUs (AMD EPYC)."]}}